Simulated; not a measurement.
{"material": "amorphous In₇₉Ga₂₁ oxide", "family": "amorphous oxide semiconductors", "design": {"base": "In", "second": "Ga", "second_percent": 21, "third": null, "third_percent": 0, "fourth": null, "fourth_percent": 0}, "nominal_atomic_percent": {"Ga": 8.4, "In": 31.6, "O": 60.0}, "method": "One cell of this glass, which learned potentials quenched from the melt and DFT then relaxed. One cell's values scatter about the glass's. Springs kept the hot anions from pairing. So fast a quench leaves more disorder than a real glass has, and the composition may really crystallise or unmix. VASP then calculated the cells in r²SCAN+rVV10 at one k-point, without spin. A cell counts as relaxed if no force is over 0.15 eV/Å. A learned potential proposes how the ions follow a strain or a field, and directions in which it slides are pinned. That can leave one cell's modulus a fifth too high. The moduli are Voigt's averages, an upper bound. Neighbours are counted within 1.32 times the cation's usual distance to its three nearest anions, and their means are over the cations. The mean bond length averages each kind of bond's median. The formation energy is from the elements' crystals and molecules, whose runs had their own cutoff and k-meshes, with no correction. The electrons' responses are plain r²SCAN's. The spectrum is of independent electrons on a finer mesh, with the empty bands raised by HSE06's shift. Tauc's line is fitted where α is 30,000 to 200,000 per cm, and no gap is given where it ends well below the cells' lowest transitions. The index is at 633 nm, from ε∞ in a finite field, with that spectrum's dispersion.", "check_against_measurements": {"summary": "Against measurements on dense films and bulk glasses of oxides and oxynitrides, this method's mean error, and its root-mean-square error in a change, were: density 1% low and 5% (45 cases); Young's modulus 18% low and 21% (29 cases); index 1% high and 3% (34 cases); dielectric constant κ 3% low and 37% (76 cases); Tauc gap 13% low and 23% (31 cases, and 1 with no value). Over amorphous materials of all sorts, they were 1% high and 2% for 50 bond lengths, and 1% high and 13% for 53 coordination numbers. No formation energy or thermal conductivity was compared.", "properties": {"density": {"bar": "met", "least_change_taken_as_resolved": "12%"}, "Young's modulus": {"bar": "missed, with an error in a change of 21% (23% among films), against a bar of 11% and 64% for predicting no change", "least_change_taken_as_resolved": "26%"}, "refractive index": {"bar": "missed, with an error in a change of 4.1% among films, against a bar of 3.5% and 19% for predicting no change", "least_change_taken_as_resolved": "7%"}, "dielectric constant κ": {"bar": "missed, with an error in a change of 37% (45% among films), against a bar of 15% and 90% for predicting no change", "least_change_taken_as_resolved": "57%"}, "mean bond length": {"bar": "missed, with an error in a change of 2.7% among films, against a bar of 2% and 22% for predicting no change", "least_change_taken_as_resolved": "4%"}, "mean coordination number": {"bar": "missed, with an error in a change of 13% (15% among films), against a bar of 10% and 69% for predicting no change", "least_change_taken_as_resolved": "17%"}}}, "atoms_in_the_cell": {"Ga": 9, "In": 31, "O": 60}, "density_g_per_cm3": 6.598, "youngs_modulus_gpa": 107.259, "mean_coordination": 5.45, "mean_bond_length_angstrom": 2.117, "formation_energy_ev_per_atom": -1.833, "static_dielectric_constant": 14.275, "bulk_modulus_gpa": 112.102, "shear_modulus_gpa": 40.006, "hse06_gap_between_levels_at_gamma_ev": 2.127, "failures": [], "structure_from_the_learned_potential": {"cubic_cell_side_angstrom": 10.927, "positions_angstrom": {"Ga": [[9.461, 0.284, 10.167], [6.551, 9.691, 7.96], [9.532, 2.199, 4.402], [3.493, 4.063, 7.349], [8.688, 1.383, 1.744], [5.37, 6.519, 8.179], [10.134, 7.485, 6.27], [6.293, 0.796, 0.02], [1.625, 10.478, 10.657]], "In": [[1.976, 1.169, 5.613], [8.044, 5.185, 6.589], [2.141, 6.766, 5.431], [4.607, 9.039, 10.497], [7.569, 6.055, 10.864], [4.737, 1.409, 8.18], [2.584, 2.948, 0.035], [0.494, 6.668, 2.809], [4.506, 9.8, 5.709], [9.885, 8.279, 9.342], [1.008, 1.131, 2.717], [2.568, 6.473, 10.121], [10.695, 5.362, 8.787], [10.397, 3.819, 0.814], [8.305, 3.015, 8.937], [6.572, 2.103, 5.73], [1.854, 9.608, 7.607], [4.433, 0.655, 2.555], [8.609, 4.983, 3.5], [9.456, 10.733, 6.923], [5.95, 3.246, 2.573], [2.36, 9.097, 2.83], [5.213, 5.45, 4.853], [0.356, 4.128, 5.897], [5.299, 3.956, 10.442], [0.595, 2.167, 8.509], [4.565, 6.51, 1.918], [2.53, 3.814, 3.45], [7.313, 8.139, 4.672], [10.205, 9.481, 3.741], [7.393, 8.976, 1.199]], "O": [[6.004, 7.534, 0.645], [8.644, 6.527, 5.013], [0.872, 3.903, 10.037], [8.248, 8.948, 3.018], [1.885, 3.048, 6.977], [7.323, 3.398, 7.214], [3.314, 0.18, 6.907], [10.893, 8.729, 7.555], [9.154, 6.607, 7.781], [9.83, 1.81, 0.331], [6.134, 6.084, 6.585], [5.481, 10.327, 1.111], [9.089, 3.006, 2.717], [2.632, 9.394, 9.547], [1.297, 3.051, 1.781], [3.305, 7.798, 0.694], [1.218, 10.478, 4.183], [3.534, 4.993, 0.344], [5.526, 8.257, 8.746], [0.29, 7.68, 4.717], [0.568, 6.867, 9.925], [10.17, 3.65, 7.758], [5.484, 10.763, 9.46], [9.864, 5.572, 1.941], [3.003, 8.416, 6.327], [0.447, 2.295, 4.626], [8.345, 9.735, 8.47], [3.332, 5.032, 5.662], [2.683, 7.059, 3.271], [10.806, 10.002, 10.26], [6.486, 2.282, 9.757], [9.457, 1.267, 8.635], [4.112, 9.871, 3.695], [4.691, 2.839, 6.598], [4.344, 4.635, 3.028], [0.408, 8.609, 2.128], [1.784, 1.247, 9.944], [6.226, 8.837, 6.238], [6.334, 5.401, 9.314], [3.806, 3.099, 9.118], [8.035, 10.781, 0.298], [8.662, 7.772, 10.894], [6.823, 4.177, 4.314], [0.595, 0.446, 7.117], [9.028, 4.569, 10.209], [6.444, 4.775, 1.185], [6.075, 0.35, 6.926], [9.162, 9.122, 5.589], [0.631, 6.014, 6.803], [4.397, 2.273, 1.034], [2.265, 10.802, 1.452], [9.864, 0.56, 2.939], [3.613, 5.824, 8.336], [1.045, 5.054, 4.085], [5.711, 1.623, 3.907], [6.946, 1.757, 1.506], [9.339, 3.972, 5.195], [5.781, 7.044, 3.646], [8.548, 1.159, 5.515], [2.884, 1.777, 3.733]]}}, "structure_relaxed_by_dft": {"cubic_cell_side_angstrom": 10.901, "positions_angstrom": {"Ga": [[9.419, 0.252, 10.117], [6.536, 9.683, 7.962], [9.51, 2.174, 4.373], [3.464, 4.063, 7.329], [8.682, 1.352, 1.718], [5.354, 6.516, 8.145], [10.103, 7.462, 6.262], [6.242, 0.831, 0.031], [1.641, 10.438, 10.626]], "In": [[1.971, 1.159, 5.603], [8.025, 5.165, 6.594], [2.127, 6.771, 5.424], [4.615, 9.029, 10.503], [7.566, 6.054, 10.843], [4.718, 1.426, 8.16], [2.577, 2.948, 0.023], [0.492, 6.649, 2.783], [4.51, 9.788, 5.708], [9.863, 8.247, 9.323], [1.009, 1.117, 2.697], [2.571, 6.555, 10.102], [10.67, 5.338, 8.784], [10.356, 3.786, 0.83], [8.262, 3.009, 8.913], [6.551, 2.101, 5.697], [1.851, 9.583, 7.601], [4.396, 0.647, 2.559], [8.594, 4.971, 3.496], [9.423, 10.715, 6.903], [5.937, 3.24, 2.552], [2.393, 9.038, 2.784], [5.185, 5.414, 4.838], [0.337, 4.115, 5.885], [5.281, 3.973, 10.398], [0.576, 2.149, 8.499], [4.575, 6.461, 1.899], [2.5, 3.812, 3.462], [7.3, 8.107, 4.677], [10.199, 9.45, 3.744], [7.371, 8.966, 1.222]], "O": [[5.984, 7.531, 0.633], [8.642, 6.501, 5.027], [0.851, 3.864, 10.01], [8.246, 8.912, 3.026], [1.859, 3.034, 6.969], [7.275, 3.385, 7.192], [3.31, 0.181, 6.911], [10.878, 8.697, 7.542], [9.116, 6.599, 7.8], [9.885, 1.755, 0.335], [6.118, 6.076, 6.547], [5.483, 10.324, 1.141], [9.094, 3.007, 2.679], [2.626, 9.283, 9.538], [1.304, 3.039, 1.769], [3.294, 7.834, 0.771], [1.233, 10.443, 4.165], [3.518, 5.033, 0.328], [5.515, 8.243, 8.745], [0.284, 7.665, 4.698], [0.558, 6.845, 9.928], [10.115, 3.651, 7.735], [5.446, 10.743, 9.45], [9.818, 5.575, 1.915], [3.011, 8.401, 6.324], [0.455, 2.286, 4.606], [8.337, 9.742, 8.499], [3.291, 5.019, 5.636], [2.683, 6.998, 3.279], [10.794, 9.967, 10.225], [6.432, 2.283, 9.69], [9.423, 1.277, 8.605], [4.111, 9.831, 3.696], [4.664, 2.839, 6.55], [4.326, 4.59, 3.018], [0.423, 8.595, 2.109], [1.843, 1.218, 9.877], [6.22, 8.814, 6.243], [6.342, 5.398, 9.276], [3.785, 3.126, 9.083], [8.012, 10.771, 0.33], [8.636, 7.779, 10.88], [6.806, 4.145, 4.303], [0.585, 0.438, 7.098], [8.995, 4.542, 10.206], [6.394, 4.811, 1.183], [6.072, 0.364, 6.921], [9.126, 9.099, 5.591], [0.623, 6.0, 6.798], [4.404, 2.251, 0.988], [2.298, 10.784, 1.445], [9.835, 0.551, 2.958], [3.592, 5.835, 8.314], [0.983, 5.026, 4.056], [5.753, 1.574, 3.854], [6.979, 1.864, 1.422], [9.299, 3.939, 5.18], [5.802, 6.993, 3.619], [8.517, 1.151, 5.505], [2.89, 1.776, 3.73]]}}, "run_times": ["melt and quench on the learned potential PET-MAD-S 1.6, 4 runs (100 atoms): 2,100 to 4,160 s each on 16 vCPUs (AMD EPYC, Intel Xeon).", "r²SCAN+rVV10 relaxation in VASP, 6 runs (100 atoms): 2,645 to 6,999 s each on 16 vCPUs (AMD EPYC, Intel Xeon).", "r²SCAN response to a field in VASP, 4 runs (100 atoms): 1,971 to 5,122 s each on 16 vCPUs (AMD EPYC).", "r²SCAN+rVV10 force constants in VASP, 4 runs (100 atoms): 1,336 to 2,499 s each on 16 vCPUs (AMD EPYC).", "r²SCAN+rVV10 elastic constants in VASP, 6 runs (100 atoms): 1,823 to 3,270 s each on 16 vCPUs (AMD EPYC, Intel Xeon).", "HSE06 levels in VASP, 4 runs (100 atoms): 212 to 392 s each on 16 vCPUs (AMD EPYC, Intel Xeon).", "r²SCAN optical spectrum in VASP, 4 runs (100 atoms): 1,193 to 2,923 s each on 16 vCPUs (AMD EPYC, Intel Xeon).", "melt and quench on the learned potential PET-MAD-S 1.6 (with VASP's single points, to correct its pressure), 2 runs (100 atoms): 2,698 to 4,990 s each on 16 vCPUs (AMD EPYC)."]}